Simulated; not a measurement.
{"formula": "Sm2Ta2O7Cl2", "space_group": "C2/m", "property": "lattice thermal conductivity", "of": {"temperature_K": 300}, "method": {"name": "the phonons' Boltzmann equation with three-phonon, four-phonon and isotope scattering, and wave-like tunnelling between branches, on forces from r²SCAN", "program": "Our DFT code, phono3py 4.13 and FourPhonon 1.3, with our own scripts for the force constants", "known_error": "In our test of r²SCAN near 300 K on 44 crystals that are bonded in three dimensions, it lay typically 13% above single crystals' measured values and 50% above polycrystals', and one in ten was off by a factor of 2."}, "notes": ["The crystal is taken as perfectly ordered, and any mixing of its elements on one kind of site, as in a solid solution, would usually lower the conductivity, and greatly if their masses differ widely.", "The conductivity is a mean over directions, for the perfect lattice as it is at 0 K, whether or not that survives to this temperature.", "The force constants were fitted to the forces in 108 randomly displaced supercells, with Born charges found by perturbation theory in our DFT code with r²SCAN.", "The strongest bonds set the cubic forces' share, which says little of a loosely held atom.", "The carriers' medians are weighted by the heat that each mode carries, and that of the free path needn't be the product of the other two. These medians follow whichever modes still carry the heat, so more scattering can raise them.", "The carriers' speed along a direction is only its part that way, and the figures that name no direction are of the mean.", "Branches are counted from the lowest at each wavevector.", "The phonons' mesh has 546 wavevectors, and a listed mode's share of the heat is that of all its equivalent wavevectors together. The modes nearest Γ also stand for the longer waves that the mesh misses, so their shares, and those of the lowest frequencies, depend on the mesh.", "Tunnelling between branches is in the conductivity, and is left out of the shares of the heat and of the medians.", "The 4f levels of Sm, which scatter phonons and hold heat in a real crystal, are left out.", "Wavevectors q are in the reciprocal axes of the conventional cell.", "Our tests of these vibrations against measurement had no crystal with a partly filled 4f shell in the core.", "The values leave out spin–orbit coupling.", "The remaining notes are on the crystal's structure and ground state.", "Sm is calculated as trivalent, with its 4f electrons held in the core, so their moment and levels are left out. Its PAW file is pslibrary's, regenerated with an added f projector that was set by agreement with VASP.", "Sm's empty 4f level may really lie below the conduction band, and narrow the gap.", "The gap in r²SCAN is usually too narrow, unless a real 4f level lies inside it.", "The ground state's values with spin–orbit coupling are our DFT code's without it, plus the changes that VASP finds in r²SCAN, since our DFT code can't add it with our PAW files that hold 4f electrons in the core."], "values": {"conductivity_W_per_m_K": 5.8, "conductivity_by_axis_W_per_m_K": {"a": 4.0, "b": 9.2, "c": 4.3}, "principal_conductivities_W_per_m_K": [3.5, 4.5, 9.2], "isotopically_pure_conductivity_W_per_m_K": 5.8, "conductivity_in_100_nm_grains_W_per_m_K": 4.2, "conductivity_by_axis_within_one_100_nm_grain_W_per_m_K": {"a": 2.8, "b": 7.3, "c": 2.9}, "frequency_below_which_heat_is_carried_in_100_nm_grains_cm-1": {"50%": 83, "90%": 289}, "percent_of_heat_by_the_lowest_three_branches_in_100_nm_grains": 52, "lattice_thermal_diffusivity_mm2_per_s": 2.5, "isochoric_heat_capacity_MJ_per_m3_K": 2.31, "heat_carriers": {"median_free_path_nm": 24, "median_speed_km_per_s": 2.6, "median_lifetime_ps": 8.9, "percent_of_heat_capacity_that_carries_half_the_heat": 1.6}, "heat_carriers_along_the_best_direction": {"median_speed_km_per_s": 2.4, "median_lifetime_ps": 6.0, "percent_of_heat_capacity_that_carries_half_the_heat": 2.1}, "heat_carriers_along_the_worst_direction": {"median_speed_km_per_s": 1.9, "median_lifetime_ps": 17, "percent_of_heat_capacity_that_carries_half_the_heat": 0.3}, "frequency_below_which_heat_is_carried_cm-1": {"50%": 64, "90%": 239}, "percent_of_heat_by_frequency_cm-1": {"0 to 50": 34, "50 to 100": 35, "100 to 150": 13, "150 to 200": 5, "200 to 250": 3, "250 to 300": 3, "300 to 350": 1, "350 to 400": 1, "over 400": 4}, "percent_of_heat_by_branch": {"1": 23, "2": 22, "3": 18, "4": 6, "5": 3, "6": 2, "7 to 39": 26}, "modes_that_carry_the_most_heat": [{"branch": 1, "at": "q = (0, 0, 1/7)", "equivalent_wavevectors": 2, "frequency_cm-1": 18, "speed_km_per_s": 2.2, "lifetime_ps": 160, "percent_of_heat": 2.2}, {"branch": 3, "at": "q = (0, 1/13, 1/7)", "equivalent_wavevectors": 4, "frequency_cm-1": 56, "speed_km_per_s": 5.3, "lifetime_ps": 16, "percent_of_heat": 2.1}, {"branch": 3, "at": "q = (0, 0, 1/7)", "equivalent_wavevectors": 2, "frequency_cm-1": 43, "speed_km_per_s": 5.5, "lifetime_ps": 22, "percent_of_heat": 1.9}, {"branch": 3, "at": "q = (1/3, 1/13, −1/7)", "equivalent_wavevectors": 4, "frequency_cm-1": 58, "speed_km_per_s": 5.1, "lifetime_ps": 15, "percent_of_heat": 1.8}, {"branch": 1, "at": "q = (0, 1/13, 0)", "equivalent_wavevectors": 2, "frequency_cm-1": 18, "speed_km_per_s": 2.8, "lifetime_ps": 100, "percent_of_heat": 1.8}, {"branch": 3, "at": "q = (0, 1/13, 0)", "equivalent_wavevectors": 2, "frequency_cm-1": 42, "speed_km_per_s": 6.1, "lifetime_ps": 20, "percent_of_heat": 1.8}, {"branch": 3, "at": "q = (1/3, 1/13, 0)", "equivalent_wavevectors": 4, "frequency_cm-1": 55, "speed_km_per_s": 5.2, "lifetime_ps": 12, "percent_of_heat": 1.5}, {"branch": 3, "at": "q = (1/3, 0, 0)", "equivalent_wavevectors": 2, "frequency_cm-1": 36, "speed_km_per_s": 4.5, "lifetime_ps": 26, "percent_of_heat": 1.5}], "heat_capacity_weighted_anharmonic_linewidth_percent_of_frequency": 1.8, "cubic_forces_at_classical_thermal_displacements_percent_of_harmonic": 13, "four_phonon_percent_of_heat_carrying_phonons_scattering": 5, "tunnelling_percent_of_conductivity": 6}, "structure": {"cell": {"a": 15.309, "b": 3.902, "c": 6.87, "beta": 113.84}, "sites": [["Sm", "4i", 0.3071, 0, 0.3369], ["Ta", "4i", 0.0348, 0, 0.2994], ["O", "2a", 0, 0, 0], ["O", "4i", 0.0819, 0, 0.6547], ["O", "4i", 0.1761, 0, 0.4333], ["O", "4i", 0.4532, 0, 0.6592], ["Cl", "4i", 0.3211, 0, 0.9342]], "relaxed_in": "r²SCAN", "starting_structure": "a calculated one from the Materials Project"}, "ground_state": {"method": "r²SCAN", "program": "our DFT code", "energy_above_hull_meV_per_atom": 0, "magnetic_order_without_4f_moments": "none"}, "notes_on_the_results": {"notes": ["The direction of the lowest principal value lies 24° from the normal to b and c.", "The conductivity would be 5% higher without four-phonon scattering, and unchanged in the relaxation-time approximation.", "Our own correction for the longest sound waves, which phono3py's mesh samples poorly, gives 12% of the conductivity.", "The grains' walls are taken to scatter every phonon. The conductivity in grains includes 0.34 W/(m K) of tunnelling, which was calculated again with the walls' scattering added to the modes' widths. The values by axis within one grain include tunnelling.", "Tunnelling isn't calculated again for the mean values without four-phonon scattering and with one isotope of each element, but is held at 0.34 W/(m K).", "By the fitted force constants, the lowest optical mode at Γ is 72 cm⁻¹, moving the atoms mostly along b, with 86% of its kinetic energy on Ta and 12% on Sm; and the lowest mode of the waves that double the cell, at q = (0, 0, 1/2), is 44 cm⁻¹, moving the atoms mostly along a, with 45% of its kinetic energy on Ta, 41% on Sm and 12% on O. A mode can be low because its atoms are heavy, so these shares needn't show which atom is held most loosely.", "A separate calculation of its harmonic spectrum, by frozen waves, found no imaginary mode at its own wavevectors."]}, "run_times": {"this_property": ["Drawing of randomly displaced supercells: 2 s on 4 vCPUs (Intel Xeon).", "Our DFT code, r²SCAN single point, 90 runs: from 13 s (39 atoms, 4 k-points) to 28 s (65 atoms, 4 k-points) on 4 vCPUs (AMD EPYC), summing to 32 min.", "Our DFT code, r²SCAN single point, 22 runs: from 8 s (52 atoms, 2×2×2 k-mesh) to 15 s (65 atoms, 8 k-points) on 16 vCPUs, summing to 3.9 min.", "Our DFT code, r²SCAN DFPT permittivity and Born charges with their ground state (13 atoms, 48 k-points, 96-point k-mesh for the field's response in a reduced basis, 720-point k-mesh for the sum of the electric susceptibility): 2.0 min on 16 vCPUs (AMD EPYC).", "phono3py and FourPhonon, phonon Boltzmann transport with three-phonon scattering and randomly sampled four-phonon processes, after a fit of force constants to given forces (13 atoms, 546 three-phonon q-points): 4.8 min on 16 vCPUs (AMD EPYC).", "Together these used 5.0 vCPU-hours."]}}